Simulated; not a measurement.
{"fragment": "N(CH3)3", "formula": "C3H9N", "face": "Mo(110)", "about": "Part of a network of reactions for the thermal atomic layer deposition of Mo on itself. The slab was cut from the crystal at rev-vdW-DF2's lattice (a = 3.149 Å), and is 6.7 Å thick, with its lowest 50% of atoms held. In rev-vdW-DF2's tests of this slab with Cl, CO and an adatom, a finer k-mesh than the energies' moved an energy of adsorption by up to 0.03 eV (1.5%), a wider cell (where the site was the same) by 0.02 eV (0.8%), and more held layers by 0.02 eV (0.9%), where the percentages are of those energies' mean size. ", "method": "Plane-wave PAW DFT. rev-vdW-DF2 made the structures and vibrations, from starts that learned potentials proposed, and r²SCAN+rVV10, optB88-vdW and RPBE are single points on those structures. optB88-vdW is close kin to rev-vdW-DF2, so their agreement shows little, and RPBE has no dispersion, so it binds large fragments too weakly. A star marks what is adsorbed. Each fragment is alone in its cell on a clean face, where a film that grows is crowded and rough. Energies are electronic, with no zero-point energy unless they say so. The slab is Mo64, with its lowest 32 atoms held, in a cell of 1.12 nm² by 25 Å, with a dipole correction. Its k-mesh is 2×2 shifted for structures and 3×3 for energies, which are extrapolated from a Gaussian smearing of 0.2 eV. Each energy had a search for lower electronic states. rev-vdW-DF2's also tested for a magnet, and the other methods have spin only where it found one. Free molecules and solids were relaxed in rev-vdW-DF2 too, in cells and meshes of their own, and each method has one cutoff for them and the slab. Atoms count as bonded within 1.22 times the sum of their covalent radii plus 0.1 Å, and hollows of different stacking aren't told apart. Wavenumbers are with the slab held still, so by the reduced mass the stretch of a bond to one of its atoms is too low, by up to about half where that atom is much the lighter.", "search": "The learned potential PET-MAD relaxed 112 starts, which were made by docking it at random sites. It then tried 64 changes to the lowest. Another learned potential relaxed 144 more starts. DFT relaxed 3 of the proposed structures.", "known_errors": ["Against 9 binding energies of H, O and small molecules on Ru, Rh and Ir, derived from measurements, the mean absolute error was 0.33 eV (29% of the mean size) in rev-vdW-DF2, 0.49 (43%) in r²SCAN+rVV10, 0.33 (29%) in optB88-vdW and 0.29 (25%) in RPBE. In rev-vdW-DF2, all of them were too strong. RPBE's error is mostly that of NH₃ and two alkanes, which it binds too weakly or not at all. In rev-vdW-DF2, 7 differences between them of over 0.2 eV (0.61 on average) were 25% off, and 100% had the right sign. So rev-vdW-DF2 missed our pass mark (0.2 eV and 25%, with differences under 50% off and 85% right in sign). Trends between faces are barely tested. No measured case had a halogen, a precursor or a large ligand, or was on Mo or a compound.", "A random 75 early fragments were searched again, about three times as hard and from another seed. In rev-vdW-DF2 that found a state over 0.1 eV lower (3% of a mean formation energy) in 6 of them, by at most 0.8 eV. The larger ones among them had had about 50 to 65 starts on PET-MAD, where later ones have 112."], "adsorption_energy_eV": {"reaction": "N(CH3)3(g) → N(CH3)3*", "rev-vdW-DF2": -1.18, "r²SCAN+rVV10": -1.34, "optB88-vdW": -1.24, "RPBE": -0.13, "range": "1.21 eV, 124% of their mean size (0.16 eV without RPBE)", "signs": "agree"}, "formation_energy_eV": {"reaction": "3 CH4(g) + NH3(g) → N(CH3)3* + 3 H2(g)", "rev-vdW-DF2": 1.45, "r²SCAN+rVV10": 1.62, "optB88-vdW": 1.37, "RPBE": 3.04, "range": "1.67 eV, 89% of their mean size (0.25 eV without RPBE)", "signs": "agree"}, "desorption": {"about": "Whole, by detailed balance with an ideal gas, assuming that every collision sticks with no barrier, on 15 sites a nm². It may react sooner. The adsorbate's atoms vibrate harmonically on a rigid slab, with imaginary modes and those under 50 cm⁻¹ raised to that, which understates the entropy of what is loosely bound.", "°C": [200, 300, 400], "rev-vdW-DF2_zero_point_change_on_adsorbing_eV": 0.04, "free_energy_of_adsorption_at_10_Pa_eV": {"rev-vdW-DF2": [0.08, 0.33, 0.57], "r²SCAN+rVV10": [-0.09, 0.16, 0.41], "optB88-vdW": [0.02, 0.27, 0.51]}, "log10_rate_constant_per_s": {"rev-vdW-DF2": [4.9, 6.9, 8.2], "r²SCAN+rVV10": [3.1, 5.4, 7.0], "optB88-vdW": [4.2, 6.3, 7.8], "range": [1.8, 1.5, 1.2]}, "unbound_at_this_structure_or_too_weakly_bound_for_a_rate_in": ["RPBE"]}, "in_rev-vdW-DF2": {"bonded": "N to 1 Mo", "bonds_to_the_slab_Å": {"N5–Mo(s)": [2.41]}, "own_bonds_Å": {"C1–N5": 1.48, "N5–C6": 1.48, "N5–C10": 1.48}, "bader_charge_e": -0.03, "bader_charges_e": {"C1": 0.28, "N5": -0.97, "C6": 0.28, "C10": 0.29}, "work_function_eV": {"clean": 4.84, "with_it": 3.87}, "d_band_centre_of_the_bonded_atoms_when_clean_eV": -0.21, "largest_move_of_a_slab_atom_Å": 0.16, "wavenumbers_cm-1": "42 48 68 156 204 211 297 339 352 414 416 483 805 969 970 1015 1068 1071 1178 1211 1211 1367 1372 1400 1403 1408 1417 1432 1439 1442 2867 2871 2881 2927 2930 2970 3001 3003 3006", "structure_Å": "C1 0.00 0.00 3.05; H2 0.08 -0.02 4.16; H3 -0.97 -0.43 2.75; H4 0.82 -0.61 2.63; N5 0.11 1.39 2.56; C6 1.40 1.94 3.06; H7 1.49 3.00 2.76; H8 2.24 1.37 2.63; H9 1.44 1.86 4.16; C10 -0.99 2.18 3.17; H11 -0.92 2.13 4.28; H12 -0.92 3.23 2.85; H13 -1.96 1.77 2.85; Mo(s) -0.03 1.50 0.15"}, "run_times": ["a search for a fragment's poses with the learned potential PET-MAD (77 atoms): 346 s on 16 vCPUs (Intel Xeon).", "relaxations with a learned potential, and not DFT (77 atoms): 15 s on one shared H100.", "rev-vdW-DF2 relaxation of a slab, 4 runs (64 to 77 atoms): 29 to 874 s each on 16 vCPUs (AMD EPYC, Intel Xeon).", "rev-vdW-DF2 single point on a slab, with a search for lower electronic states, 3 runs (64 to 77 atoms): 20 to 409 s each on 16 vCPUs (AMD EPYC, Intel Xeon).", "r²SCAN+rVV10 single point on a slab, with a search for lower electronic states, 2 runs (64 to 77 atoms): 166 to 217 s each on 16 vCPUs (AMD EPYC).", "optB88-vdW single point on a slab, with a search for lower electronic states, 2 runs (64 to 77 atoms): 41 to 63 s each on 16 vCPUs (AMD EPYC).", "RPBE single point on a slab, with a search for lower electronic states, 2 runs (64 to 77 atoms): 45 to 148 s each on 16 vCPUs (AMD EPYC, Intel Xeon).", "rev-vdW-DF2 force constants of an adsorbate by finite differences in the DFT code, 3 runs (77 atoms): 395 to 763 s each on 16 vCPUs (AMD EPYC, Intel Xeon)."]}